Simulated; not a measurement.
{"formula": "C12H15N3O7S", "space_group": "P2_1", "property": "refractive index and optical absorption", "method": {"name": "r²SCAN+rVV10 by independent particles, moved to HSE06's gap, without excitons, local fields, phonons or spin–orbit coupling", "program": "dft", "known_error": "In our tests on three crystals of molecules or rare-gas atoms the refractive index was 6 to 9% too high, partly because their relaxed cells are denser than the measured ones."}, "notes": ["Local fields, which are strong in a molecule or a molecular ion, would lower the index most along its bonds, and can halve the birefringence, though they hardly changed a carbonate's.", "The onsets rest on HSE06's gap, which is too narrow in such crystals, and leave out excitons, which lower a real edge and so take back much of that error, or reverse it. In our two tests, that gap lay 0.3 and 0.4 eV above the measured edge of absorption.", "Coordinates of k are in the reciprocal axes of the conventional cell.", "The remaining notes are on the crystal's structure and ground state.", "In a crystal of molecules, the gap in r²SCAN+rVV10 was typically 35 to 45% narrower than by G₀W₀ in our tests."], "structure": {"cell": {"a": 6.458, "b": 12.804, "c": 8.466, "beta": 104.4}, "sites": [["C", "2a", 0.0976, 0, 0.502], ["C", "2a", 0.0974, 0.9075, 0.417], ["C", "2a", 0.1424, 0.0029, 0.6704], ["C", "2a", 0.1482, 0.8155, 0.5061], ["C", "2a", 0.1913, 0.9098, 0.7572], ["C", "2a", 0.2696, 0.2906, 0.184], ["C", "2a", 0.279, 0.3946, 0.1337], ["C", "2a", 0.3111, 0.2656, 0.3476], ["C", "2a", 0.3282, 0.4731, 0.2485], ["C", "2a", 0.3603, 0.3447, 0.4649], ["C", "2a", 0.368, 0.4494, 0.4151], ["C", "2a", 0.4023, 0.3205, 0.639], ["H", "2a", 0.0652, 0.9049, 0.2854], ["H", "2a", 0.0623, 0.0723, 0.4347], ["H", "2a", 0.1145, 0.7168, 0.3152], ["H", "2a", 0.113, 0.6057, 0.8476], ["H", "2a", 0.1431, 0.0751, 0.7361], ["H", "2a", 0.2162, 0.7486, 0.7336], ["H", "2a", 0.2291, 0.6598, 0.5031], ["H", "2a", 0.2484, 0.4128, 0.0049], ["H", "2a", 0.2358, 0.9682, 0.9879], ["H", "2a", 0.2821, 0.836, 0.9797], ["H", "2a", 0.3069, 0.1853, 0.3864], ["H", "2a", 0.3363, 0.5541, 0.2129], ["H", "2a", 0.3619, 0.6263, 0.897], ["H", "2a", 0.3938, 0.2111, 0.7906], ["H", "2a", 0.4341, 0.494, 0.6338], ["O", "2a", 0.0211, 0.2298, 0.9106], ["O", "2a", 0.1577, 0.0965, 0.1178], ["O", "2a", 0.236, 0.6235, 0.8053], ["O", "2a", 0.3947, 0.176, 0.9713], ["O", "2a", 0.3819, 0.2211, 0.6713], ["O", "2a", 0.4102, 0.5269, 0.5236], ["O", "2a", 0.4527, 0.3877, 0.7467], ["N", "2a", 0.154, 0.7214, 0.4385], ["N", "2a", 0.1929, 0.8197, 0.672], ["N", "2a", 0.2376, 0.9035, 0.9197], ["S", "2a", 0.2028, 0.1914, 0.0357]], "relaxed_in": "r²SCAN+rVV10", "starting_structure": "a measured one from the Crystallography Open Database"}, "values": {"refractive_index_at_long_wavelengths": 1.78, "electronic_permittivity": 3.18, "refractive_index_at_589_nm": 1.84, "refractive_index_at_589_nm_by_polarisation": {"along a": 1.6, "along b": 1.91, "perpendicular to the ab plane": 1.99}, "birefringence_at_long_wavelengths": 0.342, "birefringence_at_589_nm": 0.386, "abbe_number": 17, "onset_of_direct_absorption_at_1_per_μm_eV": 3.49, "onset_above_band_gap_eV": 0.01, "onset_of_direct_absorption_at_10_per_μm_eV": 3.55, "direct_absorption_at_589_nm_per_μm": 0, "efficiency_of_an_ideal_solar_cell_0.5_μm_thick_by_direct_absorption_percent": 1.0}, "ground_state": {"method": "r²SCAN+rVV10", "program": "dft", "energy_above_hull_meV_per_atom": 154, "magnetic_order": "none"}, "notes_on_the_results": {"notes": ["Every transition is moved up by 0.74 eV, which makes the least direct gap 3.49 eV, as in HSE06. That is also its band gap.", "The transition across r²SCAN+rVV10's least direct gap, at the zone-boundary point k = (0.5, 0, 0), is weak: its Kane energy 2|p|²/m is 0.27 eV, as a mean over polarisations. That is summed over the 2 transitions within about 0.03 eV of the lowest. The first transition at that point whose mean Kane energy is 1 eV or more lies 0.96 eV higher. But absorption is strong just above that gap, so the transition across the least direct gap doesn't describe the edge.", "Some polarisation reaches 1 per μm at 3.49 eV, and each has done so by 4.08 eV. But they don't all reach it at once until 4.43 eV.", "Up to 10 eV, the mean ε₂, smoothed by 0.1 eV, has 7 peaks, of which the lowest in energy and the most prominent are 0.88 at 3.6 eV, 3.1 at 4.3 eV, 6.4 at 5.4 eV and 2.8 at 6.8 eV.", "The remaining notes are on the crystal's structure and ground state.", "Its volume ends 6% smaller than in the measured structure from which it began. The calculation leaves out thermal and zero-point expansion."]}, "run_times": {"this_property": ["HSE06 single point with band energies (76 atoms, 20 k-points, bands at 6 k-points): 1.9 min on 32 vCPUs (Intel Xeon).", "r²SCAN+rVV10 single point with independent-particle optics (76 atoms, 36 k-points, 18-point k-mesh for the optics, 298 bands, k·p interpolation between the k-points): 2.0 min on 16 vCPUs (Intel Xeon).", "r²SCAN+rVV10 single point with independent-particle optics (76 atoms, 36 k-points, 1 k-point for the optics, 103 empty bands): 74 s on 16 vCPUs (Intel Xeon).", "Together these used 1.9 vCPU-hours."]}}